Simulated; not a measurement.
{"formula": "Hf6CuTe2", "space_group": "P-62m", "property": "plasma frequency and Fermi velocity", "method": {"name": "r²SCAN", "program": "The DFT code and BoltzTraP2 26.3.1", "known_error": "In our tests on 28 metals, its plasma frequencies missed the measured ones by 13% in the median and were mostly too high, most of all in the magnets Fe and FeSn, at 1.7 and 2.6 times the measured."}, "notes": ["BoltzTraP2 interpolated the bands from 247 irreducible k-points. The sums over the Fermi surface are at 300 K, without spin–orbit coupling. The plasma frequency is Drude's, unscreened. All electrons are taken to have one mean free path λ, which isn't calculated. Correlations that make electrons heavier are left out."], "structure": {"cell": {"a": 7.542, "c": 3.771}, "sites": [["Hf", "3f", 0.4036, 0, 0], ["Hf", "3g", 0.7615, 0, 0.5], ["Cu", "1a", 0, 0, 0], ["Te", "2d", "1/3", "2/3", 0.5]], "relaxed_in": "r²SCAN", "starting_structure": "a calculated one from the Alexandria database"}, "values": {"plasma_frequency_eV": 2.41, "rms_fermi_velocity_1e5_m_per_s": 3.36, "resistivity_times_mean_free_path_1e-16_ohm_m2": 32.3, "lowest_plasma_frequency_eV": 1.18, "highest_plasma_frequency_eV": 3.82, "resistivity_times_mean_free_path_along_best_axis_1e-16_ohm_m2": 13.3, "resistivity_times_mean_free_path_along_worst_axis_1e-16_ohm_m2": 113}, "ground_state": {"method": "r²SCAN", "program": "dft", "energy_above_hull_meV_per_atom": 20, "magnetic_order": "none"}, "notes_on_the_results": {"notes": ["The plasma frequency is 1.18 eV in the ab plane and 3.82 along c, with a root mean square of 2.41. On their own k-mesh, these sums have 0.41 states per eV and atom at the Fermi level.", "The resistivity times λ is 113 × 10⁻¹⁶ Ω m² in the ab plane and 13.3 along c, with a harmonic mean of 32.3."]}, "run_times": {"this_property": ["r²SCAN single point with band energies, 2 runs (9 atoms, 297 k-points): 30 s (bands at 49 k-points) and 46 s (bands at 108 k-points) on 4 vCPUs (AMD EPYC).", "r²SCAN single point with band energies, 3 runs (9 atoms, 297 k-points): from 24 s to 40 s (both of those: bands at 320 k-points) on 16 vCPUs (AMD EPYC), summing to 88 s.", "BoltzTraP2, band interpolation and Boltzmann transport, 3 runs (9 atoms, 8 bands): from 3 s (49 irreducible k-points) to 5 s (247 irreducible k-points) on 4 vCPUs, summing to 12 s.", "Together these used 29 vCPU-minutes."]}}